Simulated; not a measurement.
{"formula": "Mg3CuZn2", "space_group": "Cmmm", "property": "electric field gradients and quadrupole couplings", "method": {"name": "r²SCAN", "program": "dft", "known_error": "In our tests on 74 crystals, 83 quadrupole couplings of various elements lay typically 10% from the measured ones, and within 25% four times in five, though small ones can be far off."}, "notes": ["The gradients are for atoms at rest. Vzz is the tensor's principal value of largest size. A coupling is the size of eQVzz/h, for the isotope's tabulated quadrupole moment Q (Stone, IAEA, INDC(NDS)-0833, 2021). A site's number counts its element's sites in the structure's order."], "caution": "Some of these results are doubtful; see the notes after them.", "values": {"sites": {"Mg1": {"Vzz_1e21_V_per_m2": -0.42, "asymmetry": 0.88, "isotope": "25Mg", "quadrupole_coupling_size_MHz": 2.0, "highest_NQR_line_MHz": 0.54}, "Mg2": {"Vzz_1e21_V_per_m2": 0.27, "asymmetry": 0.03, "isotope": "25Mg", "quadrupole_coupling_size_MHz": 1.3, "highest_NQR_line_MHz": 0.391}, "Cu": {"Vzz_1e21_V_per_m2": -0.95, "asymmetry": 0.45, "Vzz_axis": "along c", "isotope": "63Cu", "quadrupole_coupling_size_MHz": 5.05, "highest_NQR_line_MHz": 2.61}, "Zn": {"Vzz_1e21_V_per_m2": null}}}, "structure": {"cell": {"a": 4.598, "b": 13.778, "c": 3.135}, "sites": [["Mg", "2a", 0, 0, 0], ["Mg", "4i", 0, 0.3401, 0], ["Cu", "2c", 0.5, 0, 0.5], ["Zn", "4j", 0, 0.17, 0.5]], "relaxed_in": "r²SCAN", "starting_structure": "a calculated one from the Alexandria database"}, "ground_state": {"method": "r²SCAN", "program": "dft", "energy_above_hull_meV_per_atom": 81, "magnetic_order": "none"}, "notes_on_the_results": {"notes": ["In 10²¹ V/m², Vzz comes out as −0.03 (asymmetry 0.96) at Zn. That isn't given as a value, since it changes much with the k-points.", "By Löwdin's projections, Cu's d orbitals hold 9.86 electrons, and dxy + dx²−y² − (dxz + dyz)/2 − dz² is 0.00, with z along the axis of Vzz. These counts move charge from anions to cations, so they compare only between sites with like neighbours, and to about 0.03 electron. A positive imbalance makes Vzz more positive, but uneven p orbitals, which aren't counted, often outweigh it.", "At Mg1 and Mg2, a coarser mesh of k-points may change the gradient by up to a quarter, or by 0.04 × 10²¹ V/m² where it is small.", "Where the asymmetry is near 1, Vzz's sign and axis say little."]}, "run_times": {"this_property": ["r²SCAN single point with electric field gradients (6 atoms, 3,900 k-points): 16 s on 16 vCPUs (AMD EPYC).", "r²SCAN single point with electric field gradients (6 atoms, 1,920 k-points): 28 s on 4 vCPUs (AMD EPYC).", "r²SCAN single point (6 atoms, 864 k-points): 17 s on 4 vCPUs (AMD EPYC).", "Together these used 7.3 vCPU-minutes."]}}